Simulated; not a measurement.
{"formula": "Sr3Tm2UP6", "space_group": "C2/m", "property": "effective masses", "method": {"name": "r²SCAN+rVV10 without spin–orbit coupling or phonons, as the bare bands' conductivity masses, averaged over each edge's carriers at 300 K", "program": "Our DFT code and BoltzTraP2 26.3.1"}, "notes": ["A carrier's mass is the harmonic mean over directions.", "The distance to the next band is the least at one k-point, among the states within 0.1 eV of the edge.", "Real 4f levels, which are left out, can lie within the gap, and then take the place of a band edge.", "In reality an actinide's 5f bands are much changed by spin–orbit coupling and by correlation, which are left out, so the figures for any edge that is made of them are only a rough guide.", "Coordinates of k are in the reciprocal axes of the conventional cell.", "The remaining notes are on the crystal's structure and ground state.", "Tm is calculated as trivalent, with its 4f electrons held in the core, so their moment and levels are left out. Its PAW file is pslibrary's, regenerated with an added f projector that was set by agreement with VASP.", "Tm's empty 4f level may really lie below the conduction band, and narrow the gap.", "With spin–orbit coupling a gap in r²SCAN+rVV10 is usually too narrow, so it needn't be nearer the real one than the gap without.", "The ground state's values with spin–orbit coupling are our DFT code's without it, plus the changes that VASP finds in r²SCAN, since our DFT code can't add it with our PAW files that hold 4f electrons in the core."], "caution": "Some of these results are doubtful; see the notes after them.", "values": {"electron_mass_mₑ": 9.3, "electron_masses_by_direction_mₑ": {"along b": 7.4, "at 7° from a": 10, "at 7° from the normal to the ab plane": 11}, "electron_density_of_states_mass_mₑ": 8.5, "effective_density_of_conduction_states_at_300_K_per_cm3": 6.2e+20, "conduction_bottom_at": "near k = (0.64, 0.01, −0.33)", "distance_to_the_next_conduction_band_eV": 0.15, "hole_mass_mₑ": 1.4, "hole_masses_by_direction_mₑ": {"at 13° from the normal to the bc plane": 0.81, "at 13° from c": 1.8, "along b": 2.5}, "hole_density_of_states_mass_mₑ": 3.5, "effective_density_of_valence_states_at_300_K_per_cm3": 1.6e+20, "valence_top_at": "near k = (0.42, 0.04, −0.37)", "distance_to_the_next_valence_band_eV": 0.0}, "structure": {"cell": {"a": 7.043, "b": 12.195, "c": 7.296, "beta": 108.75}, "sites": [["Sr", "2a", 0, 0, 0], ["Sr", "4g", 0, 0.3301, 0], ["Tm", "4h", 0, 0.1662, 0.5], ["U", "2d", 0, 0.5, 0.5], ["P", "4i", 0.2523, 0, 0.7137], ["P", "8j", 0.2312, 0.3399, 0.7139]], "relaxed_in": "r²SCAN+rVV10", "starting_structure": "a calculated one from the Alexandria database"}, "ground_state": {"method": "r²SCAN+rVV10", "program": "our DFT code", "energy_above_hull_meV_per_atom": 33, "magnetic_order_without_4f_moments": "none"}, "notes_on_the_results": {"notes": ["HSE06 puts the conduction bottom at zone-boundary point k = (0, 1, 0), so the electrons' masses may differ from these.", "The remaining notes are on the crystal's structure and ground state.", "The ground state's band edges weren't searched for again with spin–orbit coupling, so its gap with that may be too wide.", "At its size, the gap in r²SCAN+rVV10 is typically 20 to 40% too narrow, by our tests, and can be under half the real one."], "on_the_method": {"known_error": "We have no test on bands as narrow as its electrons', whose masses depend strongly on the functional, and whose real carriers often hop as small polarons."}}, "run_times": {"this_property": ["Our DFT code, r²SCAN+rVV10 single point with band energies, 5 runs (12 atoms, 84 k-points): from 11 s (bands at 60 k-points) to 37 s (bands at 278 k-points) on 16 vCPUs (Intel Xeon), summing to 2.4 min.", "Our DFT code, r²SCAN+rVV10 single point with band energies (12 atoms, 84 k-points, bands at 2 k-points): 21 s on 4 vCPUs (Intel Xeon).", "BoltzTraP2, band interpolation and Boltzmann transport (12 atoms, 10 bands, 549 irreducible k-points): 7 s on 4 vCPUs (AMD EPYC).", "Together these used 40 vCPU-minutes."]}}